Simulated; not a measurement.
{"formula": "CaSiO3", "space_group": "C2/c", "property": "shifts of the vibrations at Γ with pressure", "method": {"name": "harmonic modes at Γ, from force constants by perturbation theory in r²SCAN, in cells with 2% less and more volume, with the shape and atoms relaxed", "program": "The DFT code, with our own scripts for the modes and their slopes", "known_error": "In our tests on 14 insulators without moments, half of 62 measured slopes, all under 10 cm⁻¹ per GPa, were met within 0.4, and nine in ten within 1.1."}, "notes": ["A Grüneisen parameter is −d ln ν/d ln V, and a slope is that times the frequency over the bulk modulus, both at zero pressure and 0 K.", "In our tests, two codes' Grüneisen parameters differed by up to 0.15 for lines above 170 cm⁻¹, and mostly by up to 0.4 for those from 90 to 150, and none under 90 was compared. For a line near 90 cm⁻¹ that pressure softens fast, they were −5.9 and −4.4.", "Polar modes are taken at their transverse frequencies.", "The cell's angles change too, so the axes' changes needn't add up to the volume's.", "The remaining notes are on the crystal's structure and ground state.", "A real form can lie above another if it is made at high pressure or temperature. DFT can also misrank two forms, as r²SCAN puts rutile above anatase, and hcp Co above bcc.", "The gap in r²SCAN is typically 20 to 30% too narrow, by our tests."], "caution": "The crystal's structure or ground state is in some doubt; see the notes after the results.", "structure": {"cell": {"a": 11.806, "b": 6.846, "c": 10.513, "beta": 111.26}, "sites": [["Ca", "4c", 0.25, 0.25, 0], ["Ca", "8f", 0.0869, 0.2407, 0.499], ["Si", "4e", 0, 0.8407, 0.25], ["Si", "8f", 0.1281, 0.4528, 0.2447], ["O", "4e", 0, 0.3581, 0.25], ["O", "8f", 0.0499, 0.0558, 0.8948], ["O", "8f", 0.1116, 0.3061, 0.7477], ["O", "8f", 0.1277, 0.4043, 0.096], ["O", "8f", 0.2293, 0.3989, 0.3876]], "relaxed_in": "r²SCAN", "starting_structure": "a measured one from the Crystallography Open Database"}, "values": {"highest_mode_slope_cm-1_per_GPa": 6.9, "highest_mode_gruneisen_parameter": 0.52, "least_gruneisen_parameter_of_modes_from_50_cm-1": -0.09, "modes": [{"frequency_cm-1": 77, "symmetry": "Bu", "allowed_in": "infrared", "gruneisen_parameter": 5.5, "slope_cm-1_per_GPa": 4.8, "kinetic_energy_and_motion": "Ca 49%, O 40%"}, {"frequency_cm-1": 90, "symmetry": "Au", "allowed_in": "infrared", "gruneisen_parameter": 3.8, "slope_cm-1_per_GPa": 3.9, "kinetic_energy_and_motion": "O 77%, Ca 21%; bends Si₃O₉ groups"}, {"frequency_cm-1": 92, "symmetry": "Bg", "allowed_in": "Raman", "gruneisen_parameter": 4.4, "slope_cm-1_per_GPa": 4.6, "kinetic_energy_and_motion": "O 66%, Si 19%, Ca 15%; turns Si₃O₉ groups"}, {"frequency_cm-1": 114, "symmetry": "Au", "allowed_in": "infrared", "gruneisen_parameter": 3.0, "slope_cm-1_per_GPa": 3.8, "kinetic_energy_and_motion": "Ca 87%"}, {"frequency_cm-1": 121, "symmetry": "Bg", "allowed_in": "Raman", "gruneisen_parameter": 2.9, "slope_cm-1_per_GPa": 4.0, "kinetic_energy_and_motion": "O 86%; bends Si₃O₉ groups"}, {"frequency_cm-1": 123, "symmetry": "Bu", "allowed_in": "infrared", "gruneisen_parameter": 4.0, "slope_cm-1_per_GPa": 5.6, "kinetic_energy_and_motion": "O 59%, Ca 30%"}, {"frequency_cm-1": 132, "symmetry": "Ag", "allowed_in": "Raman", "gruneisen_parameter": 2.5, "slope_cm-1_per_GPa": 3.7, "kinetic_energy_and_motion": "O 49%, Ca 28%, Si 23%"}, {"frequency_cm-1": 142, "symmetry": "Bu", "allowed_in": "infrared", "gruneisen_parameter": 1.4, "slope_cm-1_per_GPa": 2.2, "kinetic_energy_and_motion": "O 49%, Ca 44%"}, {"frequency_cm-1": 143, "symmetry": "Au", "allowed_in": "infrared", "gruneisen_parameter": 1.6, "slope_cm-1_per_GPa": 2.5, "kinetic_energy_and_motion": "Ca 50%, O 43%"}, {"frequency_cm-1": 143, "symmetry": "Bg", "allowed_in": "Raman", "gruneisen_parameter": 2.1, "slope_cm-1_per_GPa": 3.4, "kinetic_energy_and_motion": "O 55%, Si 34%; shifts Si₃O₉ groups"}, {"frequency_cm-1": 150, "symmetry": "Ag", "allowed_in": "Raman", "gruneisen_parameter": 2.8, "slope_cm-1_per_GPa": 4.8, "kinetic_energy_and_motion": "O 77%"}, {"frequency_cm-1": 154, "symmetry": "Bu", "allowed_in": "infrared", "gruneisen_parameter": 1.9, "slope_cm-1_per_GPa": 3.3, "kinetic_energy_and_motion": "Ca 50%, O 43%"}, {"frequency_cm-1": 160, "symmetry": "Au", "allowed_in": "infrared", "gruneisen_parameter": 2.1, "slope_cm-1_per_GPa": 3.9, "kinetic_energy_and_motion": "O 53%, Ca 42%"}, {"frequency_cm-1": 165, "symmetry": "Bu", "allowed_in": "infrared", "gruneisen_parameter": 2.2, "slope_cm-1_per_GPa": 4.1, "kinetic_energy_and_motion": "Ca 57%, O 39%"}, {"frequency_cm-1": 176, "symmetry": "Ag", "allowed_in": "Raman", "gruneisen_parameter": 1.44, "slope_cm-1_per_GPa": 2.9, "kinetic_energy_and_motion": "O 51%, Ca 44%"}, {"frequency_cm-1": 181, "symmetry": "Bg", "allowed_in": "Raman", "gruneisen_parameter": 2.73, "slope_cm-1_per_GPa": 5.6, "kinetic_energy_and_motion": "O 51%, Ca 43%"}, {"frequency_cm-1": 183, "symmetry": "Bu", "allowed_in": "infrared", "gruneisen_parameter": 2.47, "slope_cm-1_per_GPa": 5.2, "kinetic_energy_and_motion": "Ca 71%, O 25%"}, {"frequency_cm-1": 185, "symmetry": "Au", "allowed_in": "infrared", "gruneisen_parameter": 2.5, "slope_cm-1_per_GPa": 5.3, "kinetic_energy_and_motion": "Ca 88%"}, {"frequency_cm-1": 186, "symmetry": "Bg", "allowed_in": "Raman", "gruneisen_parameter": 1.18, "slope_cm-1_per_GPa": 2.5, "kinetic_energy_and_motion": "Ca 74%, O 20%"}, {"frequency_cm-1": 186, "symmetry": "Ag", "allowed_in": "Raman", "gruneisen_parameter": 2.16, "slope_cm-1_per_GPa": 4.6, "kinetic_energy_and_motion": "O 61%, Ca 29%; turns Si₃O₉ groups"}, {"frequency_cm-1": 196, "symmetry": "Ag", "allowed_in": "Raman", "gruneisen_parameter": 1.69, "slope_cm-1_per_GPa": 3.8, "kinetic_energy_and_motion": "Ca 74%, O 17%"}, {"frequency_cm-1": 199, "symmetry": "Bu", "allowed_in": "infrared", "gruneisen_parameter": 1.77, "slope_cm-1_per_GPa": 4.0, "kinetic_energy_and_motion": "O 74%, Ca 24%; bends Si₃O₉ groups"}, {"frequency_cm-1": 207, "symmetry": "Bg", "allowed_in": "Raman", "gruneisen_parameter": 1.4, "slope_cm-1_per_GPa": 3.3, "kinetic_energy_and_motion": "O 44%, Ca 30%, Si 26%"}, {"frequency_cm-1": 211, "symmetry": "Au", "allowed_in": "infrared", "gruneisen_parameter": 2.45, "slope_cm-1_per_GPa": 5.9, "kinetic_energy_and_motion": "Ca 69%, O 22%"}, {"frequency_cm-1": 213, "symmetry": "Bg", "allowed_in": "Raman", "gruneisen_parameter": 1.2, "slope_cm-1_per_GPa": 2.9, "kinetic_energy_and_motion": "O 65%, Si 22%"}, {"frequency_cm-1": 217, "symmetry": "Bg", "allowed_in": "Raman", "gruneisen_parameter": 1.5, "slope_cm-1_per_GPa": 3.7, "kinetic_energy_and_motion": "O 79%; bends Si₃O₉ groups"}, {"frequency_cm-1": 221, "symmetry": "Bu", "allowed_in": "infrared", "gruneisen_parameter": 1.19, "slope_cm-1_per_GPa": 3.0, "kinetic_energy_and_motion": "O 52%, Ca 33%"}, {"frequency_cm-1": 222, "symmetry": "Ag", "allowed_in": "Raman", "gruneisen_parameter": 1.66, "slope_cm-1_per_GPa": 4.2, "kinetic_energy_and_motion": "Ca 77%, O 16%"}, {"frequency_cm-1": 231, "symmetry": "Bu", "allowed_in": "infrared", "gruneisen_parameter": 1.64, "slope_cm-1_per_GPa": 4.3, "kinetic_energy_and_motion": "Ca 56%, O 34%"}, {"frequency_cm-1": 238, "symmetry": "Au", "allowed_in": "infrared", "gruneisen_parameter": 1.93, "slope_cm-1_per_GPa": 5.3, "kinetic_energy_and_motion": "Ca 66%, O 25%"}, {"frequency_cm-1": 247, "symmetry": "Bg", "allowed_in": "Raman", "gruneisen_parameter": 2.5, "slope_cm-1_per_GPa": 7.0, "kinetic_energy_and_motion": "Ca 70%, O 24%"}, {"frequency_cm-1": 264, "symmetry": "Bu", "allowed_in": "infrared", "gruneisen_parameter": 2.16, "slope_cm-1_per_GPa": 6.5, "kinetic_energy_and_motion": "Ca 60%, O 34%"}, {"frequency_cm-1": 286, "symmetry": "Au", "allowed_in": "infrared", "gruneisen_parameter": 1.16, "slope_cm-1_per_GPa": 3.8, "kinetic_energy_and_motion": "Ca 96%"}, {"frequency_cm-1": 295, "symmetry": "Ag", "allowed_in": "Raman", "gruneisen_parameter": 1.07, "slope_cm-1_per_GPa": 3.6, "kinetic_energy_and_motion": "O 84%; bends Si₃O₉ groups"}, {"frequency_cm-1": 298, "symmetry": "Au", "allowed_in": "infrared", "gruneisen_parameter": 0.83, "slope_cm-1_per_GPa": 2.8, "kinetic_energy_and_motion": "O 85%; bends Si₃O₉ groups"}, {"frequency_cm-1": 307, "symmetry": "Bu", "allowed_in": "infrared", "gruneisen_parameter": 1.1, "slope_cm-1_per_GPa": 3.9, "kinetic_energy_and_motion": "O 69%, Ca 19%; bends Si₃O₉ groups"}, {"frequency_cm-1": 308, "symmetry": "Au", "allowed_in": "infrared", "gruneisen_parameter": 0.33, "slope_cm-1_per_GPa": 1.1, "kinetic_energy_and_motion": "O 86%; bends Si₃O₉ groups"}, {"frequency_cm-1": 311, "symmetry": "Bg", "allowed_in": "Raman", "gruneisen_parameter": 0.69, "slope_cm-1_per_GPa": 2.5, "kinetic_energy_and_motion": "O 73%, Si 18%; bends Si₃O₉ groups"}, {"frequency_cm-1": 323, "symmetry": "Ag", "allowed_in": "Raman", "gruneisen_parameter": 0.72, "slope_cm-1_per_GPa": 2.6, "kinetic_energy_and_motion": "O 77%; bends Si₃O₉ groups"}, {"frequency_cm-1": 326, "symmetry": "Ag", "allowed_in": "Raman", "gruneisen_parameter": 0.63, "slope_cm-1_per_GPa": 2.3, "kinetic_energy_and_motion": "O 88%; bends Si₃O₉ groups"}, {"frequency_cm-1": 327, "symmetry": "Bu", "allowed_in": "infrared", "gruneisen_parameter": 0.84, "slope_cm-1_per_GPa": 3.1, "kinetic_energy_and_motion": "O 75%, Ca 17%; bends Si₃O₉ groups"}, {"frequency_cm-1": 328, "symmetry": "Au", "allowed_in": "infrared", "gruneisen_parameter": 0.74, "slope_cm-1_per_GPa": 2.8, "kinetic_energy_and_motion": "O 92%; bends Si₃O₉ groups"}, {"frequency_cm-1": 335, "symmetry": "Ag", "allowed_in": "Raman", "gruneisen_parameter": 1.02, "slope_cm-1_per_GPa": 3.9, "kinetic_energy_and_motion": "O 91%; bends Si₃O₉ groups"}, {"frequency_cm-1": 343, "symmetry": "Bg", "allowed_in": "Raman", "gruneisen_parameter": 0.84, "slope_cm-1_per_GPa": 3.3, "kinetic_energy_and_motion": "O 86%; bends Si₃O₉ groups"}, {"frequency_cm-1": 348, "symmetry": "Au", "allowed_in": "infrared", "gruneisen_parameter": 0.84, "slope_cm-1_per_GPa": 3.3, "kinetic_energy_and_motion": "O 79%; bends Si₃O₉ groups"}, {"frequency_cm-1": 359, "symmetry": "Bu", "allowed_in": "infrared", "gruneisen_parameter": 1.23, "slope_cm-1_per_GPa": 5.0, "kinetic_energy_and_motion": "O 80%; bends Si₃O₉ groups"}, {"frequency_cm-1": 359, "symmetry": "Au", "allowed_in": "infrared", "gruneisen_parameter": 1.2, "slope_cm-1_per_GPa": 4.9, "kinetic_energy_and_motion": "O 75%; bends Si₃O₉ groups"}, {"frequency_cm-1": 369, "symmetry": "Bg", "allowed_in": "Raman", "gruneisen_parameter": 0.93, "slope_cm-1_per_GPa": 3.9, "kinetic_energy_and_motion": "O 89%; bends Si₃O₉ groups"}, {"frequency_cm-1": 370, "symmetry": "Ag", "allowed_in": "Raman", "gruneisen_parameter": 0.91, "slope_cm-1_per_GPa": 3.9, "kinetic_energy_and_motion": "O 87%; bends Si₃O₉ groups"}, {"frequency_cm-1": 412, "symmetry": "Bu", "allowed_in": "infrared", "gruneisen_parameter": -0.09, "slope_cm-1_per_GPa": -0.4, "kinetic_energy_and_motion": "O 67%, Si 32%; bends Si₃O₉ groups"}, {"frequency_cm-1": 416, "symmetry": "Au", "allowed_in": "infrared", "gruneisen_parameter": -0.05, "slope_cm-1_per_GPa": -0.2, "kinetic_energy_and_motion": "O 72%, Si 28%; bends Si₃O₉ groups"}, {"frequency_cm-1": 417, "symmetry": "Bg", "allowed_in": "Raman", "gruneisen_parameter": 0.02, "slope_cm-1_per_GPa": 0.1, "kinetic_energy_and_motion": "O 72%, Si 28%; bends Si₃O₉ groups"}, {"frequency_cm-1": 417, "symmetry": "Ag", "allowed_in": "Raman", "gruneisen_parameter": -0.04, "slope_cm-1_per_GPa": -0.2, "kinetic_energy_and_motion": "O 71%, Si 29%; bends Si₃O₉ groups"}, {"frequency_cm-1": 465, "symmetry": "Bu", "allowed_in": "infrared", "gruneisen_parameter": 0.14, "slope_cm-1_per_GPa": 0.8, "kinetic_energy_and_motion": "Si 52%, O 47%; bends Si₃O₉ groups"}, {"frequency_cm-1": 466, "symmetry": "Bg", "allowed_in": "Raman", "gruneisen_parameter": 0.17, "slope_cm-1_per_GPa": 0.9, "kinetic_energy_and_motion": "Si 51%, O 48%; bends Si₃O₉ groups"}, {"frequency_cm-1": 499, "symmetry": "Au", "allowed_in": "infrared", "gruneisen_parameter": 0.75, "slope_cm-1_per_GPa": 4.3, "kinetic_energy_and_motion": "O 71%, Si 24%; bends Si₃O₉ groups"}, {"frequency_cm-1": 502, "symmetry": "Bg", "allowed_in": "Raman", "gruneisen_parameter": 0.66, "slope_cm-1_per_GPa": 3.8, "kinetic_energy_and_motion": "O 71%, Si 25%; bends Si₃O₉ groups"}, {"frequency_cm-1": 511, "symmetry": "Ag", "allowed_in": "Raman", "gruneisen_parameter": 0.67, "slope_cm-1_per_GPa": 3.9, "kinetic_energy_and_motion": "O 73%, Si 24%; bends Si₃O₉ groups"}, {"frequency_cm-1": 514, "symmetry": "Bu", "allowed_in": "infrared", "gruneisen_parameter": 0.68, "slope_cm-1_per_GPa": 4.0, "kinetic_energy_and_motion": "O 72%, Si 23%; bends Si₃O₉ groups"}, {"frequency_cm-1": 547, "symmetry": "Au", "allowed_in": "infrared", "gruneisen_parameter": 0.04, "slope_cm-1_per_GPa": 0.2, "kinetic_energy_and_motion": "O 77%, Si 22%; bends Si₃O₉ groups"}, {"frequency_cm-1": 548, "symmetry": "Ag", "allowed_in": "Raman", "gruneisen_parameter": 0.09, "slope_cm-1_per_GPa": 0.6, "kinetic_energy_and_motion": "O 77%, Si 22%; bends Si₃O₉ groups"}, {"frequency_cm-1": 555, "symmetry": "Bu", "allowed_in": "infrared", "gruneisen_parameter": 0.53, "slope_cm-1_per_GPa": 3.4, "kinetic_energy_and_motion": "O 74%, Si 22%; bends Si₃O₉ groups"}, {"frequency_cm-1": 564, "symmetry": "Bg", "allowed_in": "Raman", "gruneisen_parameter": 0.57, "slope_cm-1_per_GPa": 3.7, "kinetic_energy_and_motion": "O 86%; bends Si₃O₉ groups"}, {"frequency_cm-1": 577, "symmetry": "Au", "allowed_in": "infrared", "gruneisen_parameter": 0.47, "slope_cm-1_per_GPa": 3.1, "kinetic_energy_and_motion": "O 55%, Si 44%; stretches Si–O symmetrically"}, {"frequency_cm-1": 577, "symmetry": "Ag", "allowed_in": "Raman", "gruneisen_parameter": 0.47, "slope_cm-1_per_GPa": 3.1, "kinetic_energy_and_motion": "O 56%, Si 43%; stretches Si–O symmetrically"}, {"frequency_cm-1": 711, "symmetry": "Bu", "allowed_in": "infrared", "gruneisen_parameter": 0.36, "slope_cm-1_per_GPa": 2.9, "kinetic_energy_and_motion": "Si 62%, O 37%; stretches Si–O"}, {"frequency_cm-1": 712, "symmetry": "Au", "allowed_in": "infrared", "gruneisen_parameter": 0.41, "slope_cm-1_per_GPa": 3.3, "kinetic_energy_and_motion": "Si 62%, O 38%; stretches Si–O"}, {"frequency_cm-1": 712, "symmetry": "Bg", "allowed_in": "Raman", "gruneisen_parameter": 0.37, "slope_cm-1_per_GPa": 3.0, "kinetic_energy_and_motion": "Si 61%, O 38%; stretches Si–O"}, {"frequency_cm-1": 712, "symmetry": "Ag", "allowed_in": "Raman", "gruneisen_parameter": 0.41, "slope_cm-1_per_GPa": 3.4, "kinetic_energy_and_motion": "Si 62%, O 37%; stretches Si–O"}, {"frequency_cm-1": 921, "symmetry": "Bu", "allowed_in": "infrared", "gruneisen_parameter": 0.35, "slope_cm-1_per_GPa": 3.7, "kinetic_energy_and_motion": "O 71%, Si 29%; stretches Si–O"}, {"frequency_cm-1": 926, "symmetry": "Bg", "allowed_in": "Raman", "gruneisen_parameter": 0.54, "slope_cm-1_per_GPa": 5.7, "kinetic_energy_and_motion": "O 79%, Si 21%; stretches Si–O antisymmetrically"}, {"frequency_cm-1": 926, "symmetry": "Bu", "allowed_in": "infrared", "gruneisen_parameter": 0.59, "slope_cm-1_per_GPa": 6.2, "kinetic_energy_and_motion": "O 82%, Si 18%; stretches Si–O antisymmetrically"}, {"frequency_cm-1": 928, "symmetry": "Bg", "allowed_in": "Raman", "gruneisen_parameter": 0.43, "slope_cm-1_per_GPa": 4.6, "kinetic_energy_and_motion": "O 73%, Si 27%; stretches Si–O"}, {"frequency_cm-1": 932, "symmetry": "Ag", "allowed_in": "Raman", "gruneisen_parameter": 0.39, "slope_cm-1_per_GPa": 4.2, "kinetic_energy_and_motion": "O 71%, Si 29%; stretches Si–O"}, {"frequency_cm-1": 938, "symmetry": "Au", "allowed_in": "infrared", "gruneisen_parameter": 0.4, "slope_cm-1_per_GPa": 4.3, "kinetic_energy_and_motion": "O 71%, Si 29%; stretches Si–O"}, {"frequency_cm-1": 985, "symmetry": "Ag", "allowed_in": "Raman", "gruneisen_parameter": 0.36, "slope_cm-1_per_GPa": 4.0, "kinetic_energy_and_motion": "O 74%, Si 26%; stretches Si–O"}, {"frequency_cm-1": 985, "symmetry": "Bu", "allowed_in": "infrared", "gruneisen_parameter": 0.45, "slope_cm-1_per_GPa": 5.1, "kinetic_energy_and_motion": "O 88%; stretches Si–O"}, {"frequency_cm-1": 986, "symmetry": "Bg", "allowed_in": "Raman", "gruneisen_parameter": 0.45, "slope_cm-1_per_GPa": 5.1, "kinetic_energy_and_motion": "O 89%; stretches Si–O"}, {"frequency_cm-1": 987, "symmetry": "Au", "allowed_in": "infrared", "gruneisen_parameter": 0.4, "slope_cm-1_per_GPa": 4.5, "kinetic_energy_and_motion": "O 81%, Si 18%; stretches Si–O"}, {"frequency_cm-1": 990, "symmetry": "Ag", "allowed_in": "Raman", "gruneisen_parameter": 0.47, "slope_cm-1_per_GPa": 5.3, "kinetic_energy_and_motion": "O 89%; stretches Si–O"}, {"frequency_cm-1": 993, "symmetry": "Au", "allowed_in": "infrared", "gruneisen_parameter": 0.43, "slope_cm-1_per_GPa": 4.9, "kinetic_energy_and_motion": "O 81%, Si 18%; stretches Si–O"}, {"frequency_cm-1": 1062, "symmetry": "Bu", "allowed_in": "infrared", "gruneisen_parameter": 0.53, "slope_cm-1_per_GPa": 6.5, "kinetic_energy_and_motion": "O 52%, Si 47%; stretches Si–O antisymmetrically"}, {"frequency_cm-1": 1071, "symmetry": "Au", "allowed_in": "infrared", "gruneisen_parameter": 0.51, "slope_cm-1_per_GPa": 6.3, "kinetic_energy_and_motion": "O 53%, Si 47%; stretches Si–O antisymmetrically"}, {"frequency_cm-1": 1076, "symmetry": "Ag", "allowed_in": "Raman", "gruneisen_parameter": 0.53, "slope_cm-1_per_GPa": 6.5, "kinetic_energy_and_motion": "O 54%, Si 46%; stretches Si–O antisymmetrically"}, {"frequency_cm-1": 1083, "symmetry": "Bg", "allowed_in": "Raman", "gruneisen_parameter": 0.55, "slope_cm-1_per_GPa": 6.8, "kinetic_energy_and_motion": "O 53%, Si 47%; stretches Si–O antisymmetrically"}, {"frequency_cm-1": 1088, "symmetry": "Bu", "allowed_in": "infrared", "gruneisen_parameter": 0.58, "slope_cm-1_per_GPa": 7.2, "kinetic_energy_and_motion": "O 53%, Si 46%; stretches Si–O antisymmetrically"}, {"frequency_cm-1": 1171, "symmetry": "Bg", "allowed_in": "Raman", "gruneisen_parameter": 0.52, "slope_cm-1_per_GPa": 6.9, "kinetic_energy_and_motion": "O 53%, Si 47%; stretches Si–O antisymmetrically"}], "bulk_modulus_GPa": 87, "percent_change_of_axes_for_1_percent_of_volume": {"a": 0.41, "b": 0.44, "c": 0.18}}, "measured": ["Measured: bulk modulus 76 GPa (single crystal, single-crystal XRD in diamond anvil cell to 13.6 GPa).", "Measured: bulk modulus 81 GPa (single crystal, single-crystal XRD in diamond anvil cell to 10 GPa)."], "ground_state": {"method": "r²SCAN", "program": "dft", "energy_above_hull_meV_per_atom": 17, "magnetic_order": "none"}, "notes_on_the_results": {"notes": ["A separate calculation of its harmonic spectrum, by frozen waves, found no imaginary mode at its own wavevectors.", "The remaining notes are on the crystal's structure and ground state.", "The crystal lies 17 meV per atom above another structure of this formula, a measured one (COD 9005777) in space group P-1."]}, "run_times": {"this_property": ["r²SCAN relaxation in a fixed cell, 7 runs (30 atoms, 96 k-points): from 11 s (1 step) to 63 s (5 steps) on 16 vCPUs (AMD EPYC), summing to 2.8 min.", "r²SCAN DFPT Γ-point phonons with their ground state, 3 runs (30 atoms, 24 k-points): 46 to 53 s each on 16 vCPUs (AMD EPYC), summing to 2.4 min.", "Together these used 83 vCPU-minutes."]}}